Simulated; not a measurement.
{"film": "amorphous InGaZnO₄ (cooled at 3 K/ps)", "defect": "one added H", "method": "Plane-wave PAW DFT in VASP 6.6.1, with the potentials In_d, Ga_d_GW, Zn, O and H, at 450 eV, in a periodic amorphous cell of about 72 metal atoms, made self-consistent at the one k-point (¼, ¼, ¼). Each run begins with a rough one in PBEsol, which in a charged cell gives a BRMIX warning, as it starts from neutral atoms. Every run is a single point at a structure that r²SCAN relaxed in our DFT code, in a cell that a learned potential had quenched. A defect's structure is a minimum from a search about one site. It needn't be the lowest there, nor its charge the stable one. The cell has one defect for about 100 O, and a uniform background cancels any charge. Its O are matched to the perfect film's by the least movement, which also names any vacant site, and a distance from the defect is from the nearest of that site and its H. r²SCAN and LAK are meta-GGAs, and HSE06 is a screened hybrid. A shift is a core electron's binding energy, as XPS sees it, less its element's mean in the perfect cell. An initial-state shift has no hole, and is that of the depth of r²SCAN's 1s level, for the metals too. A shift with the hole comes from the cost in total energy of taking an electron from one atom's O 1s, In 3d, Ga 2p or Zn 2p shell and out of the cell, while the valence electrons relax, without spin, and the atoms and the other core electrons are held. That cost less the 1s level's depth is set against its mean over eight O, or two atoms of that metal, drawn at random from the perfect cell, and the difference is added to the initial-state shift. A defect's cell is aligned with the perfect one on the levels of the half of the atoms that lie furthest from the defect. The atoms described are any hydroxyl's O, the nearest metal to any H on metal and, where electrons are trapped, the nearby metal or pair of metals whose spheres gain most s electrons in r²SCAN. Beside an H, those must also match the metals that hold the electrons in our DFT code. If that leaves no O or no metal, the most changed one is added, which is that within 4 Å whose 1s level the defect moves most, up or down. In, Ga and Zn count as bonded to O within 2.65, 2.35 and 2.5 Å, and to H within 2.45, 2.2 and 2.25, and H to O within 1.3.", "film's_making": "The film is modelled by 8 cubic, periodic and stoichiometric cells of 168 atoms, with no surface and no hydrogen of their own. A learned potential cooled each from a melt, at 3 K/ps from 1,900 to 700 K, at no pressure. r²SCAN relaxed the cells to zero pressure, though a cube keeps a shear stress of about 1 GPa, and aged them: it put a vacancy (neutral, and +2) or a proton at each O, or a hydride beside each metal atom, relaxed, undid that and relaxed again, and kept any form that was over 0.04 eV lower with no O–O or metal–metal bond. A wider search can still find lower ones. A sputtered or ALD film isn't made so, and its structure may differ.", "known_errors": "An initial-state shift can have the wrong sign beside a defect: in our first 450 or so defects, r²SCAN's hole added 0.4 to 1.0 eV at a hydroxyl, and took 0.3 to 1.0 eV from a metal with trapped electrons, 0.2 ± 0.1 from a hydride's metal and 0.1 ± 0.2 from an O beside a vacancy. Beside a charged defect that was alone, with no free carriers, the shifts would be roughly 0.2 eV higher for each positive charge and lower for each negative one, which can be 100% of them, and that isn't added. The few drawn atoms leave the zero of the shifts with a hole unsure by about 0.04 eV, or 8% of a shift of 0.5 eV. In five defects' cells, a cutoff of 600 eV or four k-points moved r²SCAN's shifts by at most 0.01 eV, or 2% of their mean size. Between gases, such shifts were within about 5% of those of PySCF with all electrons, though each metal had only two or three gases. No larger cell was tried, and no second code has repeated a film.", "lab_check": "Against hydroxyls' measured O 1s shifts in eight crystalline hydroxides and oxyhydroxides, r²SCAN's were 14% (0.16 eV) off on average, mostly too small, which passes our bar of 25%. LAK's and HSE06's were 12% off. In amorphous InGaZnO₄, ZnGa₂O₄ and ZnAl₂O₄, seven separations of O 1s from a metal's line, less the same in that metal's own oxide, were 92% (0.23 eV) off in r²SCAN, which misses that bar, though the sources themselves scatter by 0.1 to 0.3 eV. The shifts of metal–metal bonds in GaSe and InSe had the right sign and were 33% too small, but are too few for a test. No shift at a vacancy or a hydride was checked.", "series": "XPS shifts: added H atoms in amorphous InGaZnO₄ (cooled at 3 K/ps)", "cell": {"name": "cell 6, site 88", "atoms_with_no_defect": "In24 Ga24 Zn24 O96", "side_Å": 12.9, "film's_density_g/cm³": 5.88}, "charge": "−1", "hydrogen_is": "H on metal", "atoms_within_4_Å_of_the_defect_or_described_below,_by_their_numbers_in_this_cell,_xyz_in_Å": "H 168: 0.00 0.00 0.00; Ga 41: -1.32 -0.97 -0.75; In 4: 0.01 -0.57 1.85; O 81: -1.90 -1.14 1.02; O 160: 2.45 0.42 0.62; O 114: 0.52 2.13 -1.36; O 146: 0.11 -1.78 -1.88; Ga 42: 2.09 1.31 -0.95; O 77: -2.17 0.53 -1.58; O 88: 0.95 -2.35 1.10; In 10: 2.18 -1.75 -0.42; O 167: 2.40 -0.23 -1.99; O 135: 0.72 0.89 3.13; Zn 57: -0.08 3.46 0.04; In 1: -0.92 1.72 -2.89; O 144: -1.82 2.94 0.77; Ga 39: 1.21 -0.99 -3.25; Zn 69: 2.27 1.87 2.15; O 74: -2.53 -2.21 -1.58; O 78: 1.61 3.34 1.14; O 76: -0.48 -1.99 3.36", "about_this_form": ["This form came from a search for H on metal, which usually isn't the lowest at this charge: in r²SCAN a hydroxyl beside a metal–metal bond is often lower.", "The film doesn't go back once this defect is undone, so its changes include a lasting rearrangement."], "atoms": [{"line": "O 1s of atom 81", "is": "the most changed O within 4 Å", "neighbours_(and_how_many_O_each_metal_has)": "Ga at 1.87 Å (4 O), In at 2.15 Å (6 O), In at 2.16 Å (4 O)", "from_the_defect_Å": 2.44, "in_the_perfect_film": "Ga at 1.81 Å (4 O), In at 2.09 Å (5 O), In at 2.20 Å (6 O)", "moved_from_there_Å": 0.62, "initial-state_shift_in_r²SCAN_eV": -0.49, "of_which_the_change_from_the_perfect_film_eV": -0.55, "shift_with_the_hole_eV": {"r²SCAN": -0.64, "LAK": -0.62, "HSE06": -0.65}}, {"line": "Ga 2p of atom 41", "is": "the nearest metal to an H on metal", "neighbours": "O at 1.87, 1.91, 1.92 and 1.99 Å; H at 1.80 Å; nearest metal Zn at 2.84 Å", "from_the_defect_Å": 1.8, "in_the_perfect_film": "O at 1.81, 1.86, 1.87 and 1.88 Å; nearest metal Zn at 2.79 Å", "moved_from_there_Å": 0.12, "initial-state_shift_in_r²SCAN_eV": 0.05, "of_which_the_change_from_the_perfect_film_eV": 0.14, "shift_with_the_hole_eV": {"r²SCAN": -0.16, "LAK": -0.16, "HSE06": -0.17}}], "other_atoms_within_4_Å": {"columns": "the atom (and its neighbours), its distance from the defect in Å, its initial-state shift in r²SCAN, and the change in that from the perfect film, in eV", "rows": ["In 4 (4 O and 1 H, was 5 O) 1.94 0.05 0.07", "O 160 (InGaZn2, was In2GaZn) 2.57 -0.10 -0.26", "O 114 (InGaZn) 2.58 -0.29 0.01", "O 146 (In2Ga2, was In2Ga) 2.59 0.19 0.17", "Ga 42 (4 O) 2.64 0.17 -0.05", "O 77 (In2GaZn) 2.74 0.20 0.05", "O 88 (In2Zn2) 2.77 -0.20 0.04", "In 10 (6 O) 2.83 0.49 0.16", "O 167 (In2Ga2) 3.13 0.78 0.05", "O 135 (InZn3) 3.33 0.03 0.04", "Zn 57 (4 O) 3.46 -0.01 0.06", "In 1 (6 O) 3.49 -0.36 0.08", "O 144 (InGaZn) 3.54 -0.06 0.13", "Ga 39 (4 O) 3.61 0.15 -0.10", "Zn 69 (4 O, was 5 O) 3.64 -0.03 -0.20", "O 74 (InGaZn2) 3.72 -0.20 -0.08", "O 78 (InZn3) 3.88 -0.10 -0.03", "O 76 (InZn3) 3.94 -0.36 -0.03"]}, "initial-state_shifts_in_r²SCAN_of_the_cell's_96_O": {"mean_change_from_the_perfect_film_of_the_12_within_4_Å_eV": -0.04, "greatest_eV": {"here": 0.9, "at_the_same_sites_in_the_perfect_film": 0.91}, "number_over_+0.8_eV": {"here": 2, "at_the_same_sites_in_the_perfect_film": 2}}, "rough_addition_to_the_shifts_beside_the_defect_if_it_were_alone,_with_no_background_or_free_carriers,_as_a_point_charge_in_the_film's_calculated_static_permittivity_eV": -0.2, "mean_seconds_for_one_hole_on_16_vCPUs,_with_the_last_two_starting_from_r²SCAN's_orbitals": {"the start in PBEsol": 246, "r²SCAN": 438, "LAK": 469, "HSE06": 2401}, "run_times": ["r²SCAN ground state, with core levels and field gradients, in VASP, 2 runs (168 to 169 atoms): 755 to 799 s each on 16 vCPUs (AMD EPYC, Intel Xeon).", "single points with a core hole in r²SCAN, then LAK, then HSE06, in VASP, 2 runs (169 atoms): 3,054 to 4,057 s each on 16 vCPUs (Intel Xeon).", "LAK ground state, with core levels and field gradients, in VASP (169 atoms): 857 s on 16 vCPUs (AMD EPYC).", "HSE06 ground state, with core levels and field gradients, in VASP (169 atoms): 4,369 s on 16 vCPUs (AMD EPYC)."]}